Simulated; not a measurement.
{"formula": "Nb4Co5Bi5", "space_group": "I-4", "property": "band gap", "method": {"name": "HSE06, without phonons or spin–orbit coupling, but for the values that name the coupling", "program": "dft", "known_error": "In our tests on eight compounds of Cr, Fe, Co or Ni without moments, HSE06's gap was always wider than the measured one, by 0.5 to 2.3 eV, about as much as it lay above plain r²SCAN's."}, "notes": ["HSE06's band edges were sought on its k-mesh, at points where the ground state's bands lie at or near their edges, and where its own levels pointed to a narrower gap. So a place that symmetry doesn't fix is usually taken from those bands, and is only rough.", "The change that spin–orbit coupling makes to the gap is from HSE06 made self-consistent with it.", "Coordinates of k are in the reciprocal axes of the conventional cell.", "The remaining notes are on the crystal's structure and ground state.", "r²SCAN puts the magnetic metals Cr, Fe and Co too low in energy beside many of their compounds, so one that has been made can seem unstable, most of all where that element is among its competing phases."], "values": {"band_gap_eV": 1.3, "gap_type": "indirect", "valence_top_at": "zone-boundary point k = (0.5, 0, 0.5)", "conduction_bottom_at": "zone-boundary point k = (1, 0, 0)", "least_direct_gap_eV": 1.61, "least_direct_gap_at": "near k = (0, 0, 0.67)", "band_gap_with_spin_orbit_eV": 1.27, "least_direct_gap_with_spin_orbit_eV": 1.59}, "structure": {"cell": {"a": 9.466, "c": 6.047}, "sites": [["Nb", "8g", 0.0947, 0.198, 0.2582], ["Co", "2a", 0, 0, 0], ["Co", "8g", 0.1074, 0.7162, 0.4715], ["Bi", "2c", 0, 0.5, 0.25], ["Bi", "8g", 0.0888, 0.2226, 0.7603]], "relaxed_in": "r²SCAN", "starting_structure": "a calculated one from the Open Quantum Materials Database"}, "ground_state": {"method": "r²SCAN", "program": "dft", "energy_above_hull_meV_per_atom": 67, "band_gap_eV": 1.06, "band_gap_with_spin_orbit_eV": 1.03, "magnetic_order": "none"}, "run_times": {"this_property": ["HSE06 single point with band energies, 2 runs (14 atoms): 33 s (3×3×3 k-mesh, bands at 2 k-points) and 71 s (81 k-points, bands at 5 k-points) on 16 vCPUs (AMD EPYC).", "HSE06+SOC single point with band energies (14 atoms, 3×3×3 k-mesh, bands at 2 k-points): 2.3 min on 32 vCPUs (AMD EPYC).", "Together these used 1.7 vCPU-hours."]}}